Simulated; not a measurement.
{"formula": "KMoO2(AsO4)", "space_group": "Pnma", "property": "orbital make-up of the electronic states", "method": {"name": "r²SCAN, with Löwdin's projections of the states", "program": "our DFT code", "known_error": "In our tests on 61 crystals, our DFT code and VASP agreed within 0.05 eV on a centre and 1 point on a share nine times in ten, but another choice of orbitals often changes a share by 10 to 60% of itself, and typically moves a centre by 0.1 eV, or by 0.3 for an early metal's d and 0.7 for a metal's p."}, "notes": ["Our DFT code projects the states on free atoms' orbitals, made orthogonal by Löwdin's method, and our own script averages over energy, so counts and shares are approximate.", "A shell's centre is the mean energy of the middle 80% of its filled states, over all its element's atoms, and its marks are the means around their 10% and 90% points. Its count includes its share of the bonds, so a formally empty shell has one too.", "What a shell has below the lowest energy that is counted, as in the 2s bands of N, O and F, is left out, so its count can be short.", "Energies are from the valence-band top, and states are counted down to −12 eV, or −17 for K 3p and As 4s. A shell may have gaps between its marks, so its centre is a mean and needn't be a level. Weight in a distant band can pull a mark far out, and the centre too.", "The shares of the highest filled and the lowest empty state are means over any states that are degenerate with them. Those within 0.3 eV can differ, since a flatter band nearby can outweigh that state.", "The rest of the states lies in shells that aren't named, such as most elements' outer s, or in no orbital, as between the atoms. Most metals' empty p shells aren't projected on, so their neighbours' counts and shares take in part of that weight.", "The remaining notes are on the crystal's structure and ground state.", "In a wide-gap oxide of Ti, V, Nb, Ta, Mo or W, the gap in r²SCAN is typically 0 to 15% below the measured edge of absorption, by our tests."], "structure": {"cell": {"a": 10.782, "b": 6.646, "c": 6.959}, "sites": [["K", "4a", 0, 0, 0], ["Mo", "4c", 0.1602, 0.25, 0.4542], ["As", "4c", 0.3459, 0.25, 0.0418], ["O", "4c", 0.0901, 0.25, 0.6749], ["O", "4c", 0.2062, 0.25, 0.1499], ["O", "4c", 0.3126, 0.25, 0.5161], ["O", "4c", 0.4715, 0.25, 0.1847], ["O", "8d", 0.1488, 0.5432, 0.3972]], "relaxed_in": "r²SCAN", "starting_structure": "a measured one from the Crystallography Open Database"}, "values": {"filled_shells": {"K 3p": {"electrons_per_atom": 6.0, "centre_eV": -10.68, "lower_mark_eV": -11.0, "upper_mark_eV": -10.5}, "Mo 4d": {"electrons_per_atom": 3.4, "centre_eV": -3.91, "lower_mark_eV": -5.6, "upper_mark_eV": -2.3}, "As 4s": {"electrons_per_atom": 0.5, "centre_eV": -8.41, "lower_mark_eV": -8.7, "upper_mark_eV": -6.7}, "As 4p": {"electrons_per_atom": 1.2, "centre_eV": -4.6, "lower_mark_eV": -5.6, "upper_mark_eV": -2.1}, "O 2p": {"electrons_per_atom": 4.8, "centre_eV": -2.2, "lower_mark_eV": -5.4, "upper_mark_eV": -0.4}}, "shares_within_0.3_eV_of_the_valence_band_top_percent": {"O 2p": 98, "the rest": 1}, "shares_within_0.3_eV_of_the_conduction_band_bottom_percent": {"Mo 4d": 58, "O 2p": 30, "As 4s": 4, "As 4p": 1, "the rest": 8}, "shares_of_the_highest_filled_state_percent": {"O 2p": 99, "the rest": 1}, "shares_of_the_lowest_empty_state_percent": {"Mo 4d": 55, "O 2p": 28, "As 4s": 6, "the rest": 10}}, "ground_state": {"method": "r²SCAN", "program": "our DFT code", "energy_above_hull_meV_per_atom": 0, "magnetic_order": "none"}, "notes_on_the_results": {"notes": ["The highest energy at which K 3p holds most of the states is −10.38 eV, and the next band begins 1.40 eV above that."]}, "run_times": {"this_property": ["Our DFT code, r²SCAN single point with density of states (36 atoms, 48 k-points, 432-point k-mesh for the density of states): 64 s on 16 vCPUs (AMD EPYC)."]}}